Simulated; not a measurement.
{"formula": "OsP2", "space_group": "Pnnm", "property": "relaxed structure and ground state", "method": {"name": "PBE0", "program": "dft", "in_general": "The crystal is relaxed with density functional theory in a plane-wave PAW code, using PBE0, a hybrid functional with a quarter of exact exchange, with spin. DFT starts from a learned potential's guess (PET-MAD or PET-OMat) where that lies near the starting structure, and from the starting structure too where the guess goes far. A few collinear magnetic orders are tried wherever a moment survives, and the relaxation keeps the starting symmetry unless such an order lowers it. All this is at 0 K, for perfectly ordered crystals, without zero-point energy, spin–orbit coupling, a Hubbard U or long-range dispersion forces. Here r²SCAN relaxes each crystal first and searches its magnetic orders. PBE0 then relaxes it again on a coarser k-mesh, and its energy is corrected to the usual mesh by the change that r²SCAN shows between the two. In HSE06, where we tested it, that leaves an error of about 2 meV per atom in an insulator, and up to 20 in a metal. Where both functionals give a crystal no moments and a gap of over 0.15 eV, and r²SCAN shows that the coarser mesh displaces its structure, that is corrected in the same way."}, "structure": {"cell": {"a": 5.085, "b": 5.892, "c": 2.91}, "sites": [["Os", "2a", 0, 0, 0], ["P", "4g", 0.1625, 0.3729, 0]], "relaxed_in": "PBE0", "starting_structure": "a measured one from the Crystallography Open Database", "before_relaxation": {"space_group": "Pnnm", "cell": {"a": 5.101, "b": 5.902, "c": 2.918}, "sites": [["Os", "2a", 0, 0, 0], ["P", "4g", 0.1634, 0.3723, 0]]}}, "values": {"volume_Å3_per_atom": 14.53, "density_g_per_cm3": 9.61, "formation_energy_eV_per_atom": -0.709, "band_gap_eV": 2.09, "least_direct_gap_eV": 2.52, "magnetic_order": "none"}, "measured": ["Measured at an unlisted temperature: a = 5.101 Å, b = 5.902 Å and c = 2.918 Å (Acta Chemica Scandinavica A 31, 253, 1977; COD 9009916). The relaxed volume is 0.8% smaller. In the measured cell, the relaxed fractional coordinates put every atom within 0.01 Å of its measured place."], "notes_on_the_results": {"notes": ["Relaxed OsP₂: space group Pnnm, 6 atoms in the primitive cell, 14.53 Å³ per atom, 9.61 g/cm³", "Neighbours: Os has 6 P (2 at 2.35 and 4 at 2.37 Å) and 2 Os at 2.91 Å [OsP₆ octahedron, angles 76 to 104°]. P has 1 P at 2.23 Å and 3 Os (1 at 2.35 and 2 at 2.37 Å).", "Formation energy: −0.709 eV per atom, from hcp Os (space group P6_3/mmc) and black P (space group Cmce; measured enthalpies start from red P or else from white P, which lies higher).", "Magnetism: no moments. No lower state with moments came from a search in r²SCAN, or from a start with high spins in PBE0.", "r²SCAN had relaxed the crystal to 14.78 Å³ per atom.", "Band gap (PBE0): 2.09 eV, indirect, from a point near k = (0.5, 0.5, 0.15) to a point near k = (0, 0, 0.17). The least direct gap is 2.52 eV, at a point near k = (0, 0.24, 0.19). On this structure r²SCAN's gap is 0.93 eV, from a point near k = (0, 0.37, 0.19) to a point near k = (0, 0, 0.17), and its least direct gap is 1.27 eV. Here k is in the reciprocal axes of the conventional cell."]}, "run_times": {"this_calculation": ["The learned potential PET-MAD, first guess at the structure, which DFT may not use (6 atoms): 11 s on 4 vCPUs (AMD EPYC).", "r²SCAN single point, 4 runs (6 atoms): from 6 s (108 k-points) to 9 s (480 k-points) on 4 vCPUs (Intel Xeon), summing to 30 s.", "r²SCAN relaxation (6 atoms, 216 k-points, 6 steps): 11 s on 4 vCPUs (Intel Xeon).", "PBE0 single point, 3 runs (6 atoms): from 7 s (250 k-points) to 25 s (108 k-points, spin-polarised) on 16 vCPUs, summing to 42 s.", "PBE0 single point (6 atoms, 108 k-points, spin-polarised): 26 s on 16 vCPUs (Intel Xeon).", "PBE0 relaxation (6 atoms, 108 k-points, 6 steps): 37 s on 16 vCPUs (AMD EPYC).", "r²SCAN single point with band energies, 3 runs (6 atoms, 270 k-points): from 8 s (bands at 53 k-points) to 12 s (bands at 256 k-points) on 4 vCPUs (Intel Xeon), summing to 31 s.", "PBE0 single point with band energies (6 atoms, 250 k-points, bands at 7 k-points): 16 s on 16 vCPUs (Intel Xeon).", "Together these used 38 vCPU-minutes."]}}